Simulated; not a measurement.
{"material": "amorphous Si₄₇B₂₉Al₁₆Ge₈ oxide", "nominal_atomic_percent": {"Al": 5.77, "B": 10.45, "Ge": 2.88, "O": 63.96, "Si": 16.94}, "how_its_cells_were_made": "The learned potential PET-MAD-S 1.6 cooled 6 melts of about 100 atoms (starting temperature 4000 to 4500 K) at 110 to 120 K/ps, with its pressure corrected to DFT's, to 45% of their starting temperature, and then to 300 K in a few ps. VASP, in r²SCAN+rVV10 without spin, then relaxed each glass's atoms and volume at 0 K. Springs kept the hot anions from pairing. So fast a quench leaves more disorder than a real glass has, and the composition may really crystallise or unmix.", "cell": "Number 6 of 6. One cell's values scatter about the glass's.", "atoms_in_the_cell": {"Al": 7, "B": 11, "Ge": 2, "O": 65, "Si": 17}, "structure": {"method": "A learned potential's quench, last relaxed in r²SCAN+rVV10 by our DFT code.", "cubic_cell_side_angstrom": 11.252, "positions_angstrom": {"Al": [[7.3, 10.85, 5.6], [11.12, 8.43, 10.68], [7.71, 7.14, 8.14], [5.52, 1.35, 7.24], [0.53, 1.17, 4.08], [7.59, 3.17, 2.93], [7.26, 5.51, 1.36]], "B": [[0.98, 0.75, 10.15], [0.48, 10.32, 8.33], [9.25, 3.76, 0.42], [10.12, 2.16, 2.21], [1.37, 4.29, 1.88], [9.52, 4.48, 7.08], [6.31, 5.87, 3.93], [9.18, 4.57, 4.74], [4.8, 9.62, 10.56], [9.94, 1.59, 10.86], [4.69, 3.13, 9.28]], "Ge": [[10.79, 7.67, 7.93], [5.18, 7.52, 0.95]], "O": [[7.13, 5.71, 7.34], [9.2, 7.76, 7.39], [2.94, 6.8, 5.48], [8.46, 6.68, 1.26], [10.07, 5.06, 8.19], [9.99, 2.54, 0.7], [6.17, 3.42, 6.52], [6.35, 2.19, 2.26], [4.45, 0.61, 3.31], [7.26, 1.37, 5.39], [5.64, 4.12, 9.02], [3.86, 1.92, 1.13], [8.98, 2.11, 2.84], [1.2, 11.2, 9.06], [4.64, 1.98, 8.59], [5.64, 8.36, 2.42], [4.28, 3.18, 3.39], [8.25, 6.41, 9.65], [9.65, 4.96, 3.52], [7.02, 7.02, 4.1], [0.01, 9.14, 8.96], [2.89, 10.46, 4.85], [0.82, 7.19, 6.92], [2.52, 9.38, 2.43], [5.12, 5.64, 4.54], [8.26, 8.9, 2.65], [9.73, 5.09, 5.87], [3.68, 9.91, 0.05], [6.64, 8.47, 8.18], [3.44, 7.44, 0.97], [6.15, 10.83, 7.08], [4.54, 5.46, 7.1], [10.85, 6.87, 9.67], [8.88, 3.3, 7.14], [8.81, 1.71, 10.13], [1.82, 4.01, 3.13], [1.35, 8.75, 0.12], [8.15, 3.64, 4.77], [10.94, 0.72, 10.67], [0.35, 5.22, 1.84], [3.04, 4.2, 5.42], [8.98, 10.55, 5.95], [0.1, 2.04, 2.62], [5.12, 10.33, 9.43], [4.37, 1.2, 5.94], [7.74, 10.74, 9.14], [1.88, 3.75, 0.75], [3.77, 3.44, 10.26], [7.27, 1.73, 7.86], [0.64, 10.82, 3.54], [10.46, 7.43, 2.68], [1.19, 8.55, 4.65], [1.94, 1.52, 10.65], [5.65, 8.6, 10.9], [5.76, 5.94, 0.69], [2.3, 1.77, 4.42], [6.82, 4.92, 3.02], [6.63, 9.69, 4.52], [0.61, 6.06, 4.44], [8.13, 3.97, 1.12], [0.2, 10.4, 7.01], [9.82, 8.76, 0.46], [9.77, 0.8, 7.93], [10.83, 1.27, 5.51], [9.84, 4.53, 10.75]], "Si": [[9.64, 5.68, 9.63], [1.37, 7.15, 5.36], [6.42, 10.0, 8.48], [6.89, 8.55, 3.45], [9.23, 7.98, 1.74], [2.71, 8.89, 0.91], [1.8, 9.78, 3.82], [2.87, 3.33, 4.1], [5.91, 4.72, 7.55], [10.92, 5.96, 3.13], [3.62, 0.61, 4.7], [8.38, 0.92, 8.73], [2.88, 2.65, 0.08], [7.64, 2.71, 6.23], [10.22, 0.14, 6.49], [4.8, 1.95, 2.45], [3.93, 5.55, 5.63]]}}, "density": {"method": "The volume that VASP's r²SCAN+rVV10 gave after the learned potential's quench.", "known_error": "It was 4% from the measured density (root mean square) in 45 oxide glasses and dense films.", "g_per_cm3": 2.3}, "thermal_conductivity": {"method": "Calculated by the harmonic theory of Allen and Feldman, in r²SCAN+rVV10 without spin, by our plane-wave PAW DFT code. That relaxed the cell's atoms again at its volume, to 0.003 eV/Å, and found its force constants by perturbation theory, at 500 eV and Γ. They were interpolated to 4×4×4 wavevectors, with the long-ranged forces of the Born charges. A mode's diffusivity sums its couplings to the others by the heat flux, and we gave that sum's delta function a Gaussian's standard deviation of 1.6 meV, which is four spacings of the lower half of the modes. The modes have Bose–Einstein statistics, and the structure is frozen at every temperature. Anharmonicity, the long free paths of sound waves, any electrons' heat and a film's interfaces are left out.", "known_error": "It usually reads low, and it failed its check on films. For about 55 bulk oxide glasses at room temperature, it gave a median 0.8 of the measured value, and 0.65 to 1.1 for eight in ten. About a quarter of those were measured as diffusivities, which we multiplied by our own heat capacities. For 19 oxide and nitride films the median was 0.8 too, but that range was 0.5 to 1.6, and it predicted the changes between one laboratory's films no better than assuming none. In–Zn and In–Ga–Zn oxides read 0.45 to 0.75, and no oxide of Hf or Zr could be checked. Other temperatures are nearly unchecked, and the cold values can be much lower still, as Si₃N₄'s was at 100 K.", "at_300_k_w_per_m_k": 0.756, "along_x_y_and_z_at_300_k_w_per_m_k": [0.8, 0.683, 0.785], "by_temperature_w_per_m_k": {"100 K": 0.387, "150 K": 0.53, "200 K": 0.629, "250 K": 0.702, "300 K": 0.756, "400 K": 0.832, "500 K": 0.88, "600 K": 0.912}}, "dielectric_response": {"method": "Perturbation theory in r²SCAN+rVV10 by our DFT code, on a shifted 2×2×2 mesh, with the ions' part from the harmonic modes at Γ. One soft mode can dominate that part in a cell.", "known_error": "These weren't themselves checked against measurements. In 356 oxide cells both constants were a median 2% above those of a method in VASP, whose static constant erred by about 25% against measured oxides. That one was 1.6 to 1.8 times too high for five of nine films with much La or Zr, and only 0.4 to 0.6 of the four highest measured constants, those of Nb₂O₅, SrTa₂O₆, LaLuO₃ and a bismuth borate.", "electronic_dielectric_constant": 2.23, "static_dielectric_constant": 4.49, "mean_born_charges_e": {"Al": 2.73, "B": 2.24, "Ge": 3.06, "O": -1.6, "Si": 3.2}}, "run_times": ["r²SCAN+rVV10 relaxation, perturbation theory with a field and Allen–Feldman sums in our DFT code (102 atoms): 519 s on 16 vCPUs (AMD EPYC)."]}